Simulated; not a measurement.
{"formula": "Ba2GaAsTe5", "space_group": "Cmc2_1", "property": "orbital make-up of the electronic states", "method": {"name": "r²SCAN+rVV10, with Löwdin's projections of the states", "program": "our DFT code", "known_error": "In our tests on 61 crystals, our DFT code and VASP agreed within 0.05 eV on a centre and 1 point on a share nine times in ten, but another choice of orbitals often changes a share by 10 to 60% of itself, and typically moves a centre by 0.1 eV, or by 0.3 for an early metal's d and 0.7 for a metal's p."}, "notes": ["Our DFT code projects the states on free atoms' orbitals, made orthogonal by Löwdin's method, and our own script averages over energy, so counts and shares are approximate.", "A shell's centre is the mean energy of the middle 80% of its filled states, over all its element's atoms, and its marks are the means around their 10% and 90% points. Its count includes its share of the bonds, so a formally empty shell has one too.", "Energies are from the valence-band top, and states are counted down to −17 eV. A shell may have gaps between its marks, so its centre is a mean and needn't be a level. Weight in a distant band can pull a mark far out, and the centre too.", "The shares of the highest filled and the lowest empty state are means over any states that are degenerate with them. Those within 0.3 eV can differ, since a flatter band nearby can outweigh that state.", "The rest of the states lies in shells that aren't named, such as most elements' outer s, or in no orbital, as between the atoms. Most metals' empty p shells aren't projected on, so their neighbours' counts and shares take in part of that weight.", "The empty d shell of Ba is projected on for the shares, and not for the counts.", "The d shell of Ba is wide enough to take in part of the neighbours' states, so its weight in the filled states can be too high.", "These states are calculated without spin–orbit coupling, which would split Ba 5p and Te 5p.", "The remaining notes are on the crystal's structure and ground state.", "Without spin–orbit coupling, a narrow gap in r²SCAN+rVV10 of a compound of Sb, Te, Hg or Tl can be too wide as well as too narrow."], "caution": "The crystal's structure or ground state is in some doubt; see the notes after the results.", "structure": {"cell": {"a": 4.42, "b": 20.25, "c": 13.704}, "sites": [["Ba", "4a", 0, 0.1122, 0], ["Ba", "4a", 0, 0.1303, 0.3834], ["Ga", "4a", 0, 0.4325, 0.2433], ["As", "4a", 0, 0.2169, 0.6654], ["Te", "4a", 0, 0.0493, 0.6345], ["Te", "4a", 0, 0.2809, 0.0311], ["Te", "4a", 0, 0.3096, 0.3131], ["Te", "4a", 0, 0.3475, 0.6898], ["Te", "4a", 0, 0.5014, 0.4031]], "relaxed_in": "r²SCAN+rVV10", "starting_structure": "a calculated one from the Alexandria database"}, "values": {"filled_shells": {"Ba 5p": {"electrons_per_atom": 6.0, "centre_eV": -12.93, "lower_mark_eV": -13.2, "upper_mark_eV": -12.2}, "Ga 4s": {"electrons_per_atom": 1.2, "centre_eV": -6.62, "lower_mark_eV": -11.1, "upper_mark_eV": -4.2}, "Ga 4p": {"electrons_per_atom": 1.9, "centre_eV": -4.5, "lower_mark_eV": null, "upper_mark_eV": -1.4}, "As 4s": {"electrons_per_atom": 1.9, "centre_eV": -10.21, "lower_mark_eV": -12.7, "upper_mark_eV": -2.9}, "As 4p": {"electrons_per_atom": 2.9, "centre_eV": -3.62, "lower_mark_eV": -8.4, "upper_mark_eV": -1.6}, "Te 5s": {"electrons_per_atom": 1.8, "centre_eV": -10.28, "lower_mark_eV": -12.0, "upper_mark_eV": -7.5}, "Te 5p": {"electrons_per_atom": 4.7, "centre_eV": -1.72, "lower_mark_eV": -4.2, "upper_mark_eV": -0.5}}, "shares_within_0.3_eV_of_the_valence_band_top_percent": {"Te 5p": 84, "Ba 5d": 5, "As 4s": 4, "As 4p": 3, "Ga 4p": 2, "Te 5s": 1, "the rest": 2}, "shares_within_0.3_eV_of_the_conduction_band_bottom_percent": {"Te 5p": 36, "As 4p": 19, "Ga 4s": 18, "Te 5s": 8, "Ba 5d": 7, "Ga 4p": 6, "As 4s": 1, "the rest": 6}, "shares_of_the_highest_filled_state_percent": {"Te 5p": 83, "As 4s": 9, "Ba 5d": 4, "As 4p": 3, "Ga 4p": 1, "the rest": 2}, "shares_of_the_lowest_empty_state_percent": {"Te 5p": 34, "Ga 4s": 30, "Te 5s": 10, "Ga 4p": 9, "Ba 5d": 6, "As 4p": 5, "the rest": 5}}, "ground_state": {"method": "r²SCAN+rVV10", "program": "our DFT code", "energy_above_hull_meV_per_atom": 42, "magnetic_order": "none"}, "notes_on_the_results": {"notes": ["Part of Ga 4p lies far down, among the s bands, which pull its lower mark down to −10.8 eV, so that isn't given as a value.", "The highest energy at which Ba 5p holds most of the states is −12.70 eV, and the next band begins 0.05 eV above that.", "The remaining notes are on the crystal's structure and ground state.", "The crystal lies 42 meV per atom above another structure of this formula, one built by analogy with a form of Ba₂GaAsSe₅, in space group Pnma."]}, "run_times": {"this_property": ["Our DFT code, r²SCAN+rVV10 single point with density of states, 2 runs (18 atoms, 147 k-points, 676-point k-mesh for the density of states): 7.2 to 8.0 min each on 16 vCPUs (Intel Xeon).", "Of these, the runs added for the analysis of the shells (methods run: r²SCAN+rVV10) used 1.9 vCPU-hours.", "Of these, the runs added for the analysis of the band edges (methods run: r²SCAN+rVV10) used 2.1 vCPU-hours.", "A calculation may also rest on runs that weren't added for it."]}}